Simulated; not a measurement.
{"formula": "Sc4SnC2S", "space_group": "P-6m2", "property": "optical response and colour of a metal", "method": {"name": "r²SCAN", "program": "dft", "known_error": "In our tests on 21 metals, its reflectance near 633 nm missed the measured one by 4 percentage points in the median, but by 19 to 28 in copper, TiN and AuAl₂, and in an earlier test by 38 in VN."}, "notes": ["The spectrum is that of independent particles, without local fields or spin–orbit coupling. The free electrons' damping isn't calculated, but taken as 0.1 eV. The transitions between bands are smeared by 0.1 eV, and their lifetimes, which would smooth peaks and dips, are left out.", "A reflectance is a flat surface's at normal incidence, and the colour is that of its mirror reflection in daylight. They and ε are means over polarisations. The film is free-standing and has that mean ε, and the sunlight is AM1.5G. The sphere is far smaller than the wavelength, and a value for a range is a mean over photon energy. The dip is the lowest clear local minimum from 390 to 750 nm, and its place is only rough.", "The lowest plasmon is taken as the first energy at which ε₁ rises through zero with an ε₂ under 2, or under 5 if that zero is sharp. The strongest peak of energy loss can lie far higher."], "values": {"unscreened_plasma_energy_of_free_electrons_eV": 3.71, "least_unscreened_plasma_energy_over_polarisations_eV": 0.25, "polarisation_of_plasmon_and_onset": "across c", "lowest_plasmon_eV": 0.96, "interband_onset_eV": 0.83, "width_of_clear_window_above_plasmon_eV": 0.0, "reflectance_percent": {"450 nm": 38, "550 nm": 46, "633 nm": 47, "650 nm": 46}, "permittivity_at_633_nm": {"ε1": 5.6, "ε2": 15}, "dip_in_reflectance": {"wavelength_nm": 420, "reflectance_percent": 34}, "interband_ε2": {"0.5 eV": 1.1, "0.75 eV": 1.4, "1 eV": 3.6, "1.25 eV": 11, "1.5 eV": 16, "2 eV": 14, "3 eV": 8.7, "5 eV": 8.4}, "colour_CIELAB": {"L*": 73, "a*": -1, "b*": 10, "C*": 10}, "sunlight_absorbed_by_an_opaque_piece_percent": 55, "daylight_through_a_10_nm_film_percent": 36, "width_of_hyperbolic_range_eV": 0.42, "absorption_of_a_small_sphere_in_water_um2_per_um3": {"400 to 700 nm": 17, "700 to 1350 nm": 5.5}, "mean_interband_ε2_from_800_to_2500_nm": 6.6}, "structure": {"cell": {"a": 3.413, "c": 13.357}, "sites": [["Sc", "2g", 0, 0, 0.3682], ["Sc", "2h", "1/3", "2/3", 0.1864], ["Sn", "1a", 0, 0, 0], ["C", "2i", "2/3", "1/3", 0.275], ["S", "1d", "1/3", "2/3", 0.5]], "relaxed_in": "r²SCAN", "starting_structure": "a calculated one from the Open Quantum Materials Database"}, "ground_state": {"method": "r²SCAN", "program": "dft", "energy_above_hull_meV_per_atom": 5, "magnetic_order": "none"}, "notes_on_the_results": {"notes": ["The free electrons' plasma energy is 3.71 eV (4.5 across c and 0.2 along c). The plasmon is given for light polarised across c, where the crystal conducts best. With the transitions between bands, the lowest plasmon lies at 0.96 eV, where that polarisation's ε₁ rises through zero and ε₂, with the free electrons' part, is 4.7. With such a loss a zero counts only if its width is under a fifth of its energy, and this one's width is 0.15 eV, which depends on the assumed damping. By axis, the lowest plasmons are: 0.96 eV across c and none under 8 eV (a zero at 5.67 eV is too damped) along c.", "Up to 8 eV, the mean ε₂ of the transitions between bands has local peaks of 17 at 1.4 eV and 10 at 4.1 eV. For light polarised across c, the ε₂ of the transitions between bands first reaches 1 at 0.83 eV. It is over 1 at the plasmon, so no clear window, in which it would stay under 1, opens there.", "At 633 nm, by axis, ε is 0.97 + 17i across c and 15 + 9.4i along c. Depending on the polarisation, it reflects 50% across c and 40% along c, a contrast of 11 points by the unrounded values.", "Between 0.5 and 5 eV, a small sphere of it in water absorbs with its most prominent peak at 0.91 eV, where its cross-section for each volume is 15 μm² per μm³ and ε is −3.2 + 4.4i for the polarisation that absorbs most. By 5 eV that cross-section has risen further, to 50. The sphere's plasmon needs ε₁ near −3.5 and a small ε₂.", "From 0.47 eV to 0.89 eV the crystal is hyperbolic: ε₁ is negative for one polarisation and positive for another, and in both larger in size than ε₂. The loss matters least at 0.57 eV, where ε is −44 + 11i across c and 12 + 0.93i along c. Its lower end is set by the positive ε₁, and just beyond it ε is 5.9 + 7.3i along c. Its upper end is set by the negative ε₁, and just beyond it ε is −3.9 + 4.4i across c."]}, "run_times": {"this_property": ["r²SCAN single point with independent-particle optics (8 atoms, 676 k-points, 61 empty bands, k·p interpolation between the k-points): 26 min on 4 vCPUs (AMD EPYC)."]}}